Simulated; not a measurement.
{"series": "A lone O atom going under conductors' faces", "what_changes": "the face", "about": "These values are gathered from the members' own records, and the series may have further members that aren't given here. A pair of members is compared in the methods that have both. The methods disagree on it if two put it in opposite orders, each by more than any stated margin, and it's otherwise too close to tell if one is within that margin. Signs are counted likewise. A percentage is null where the mean size is within the margin. Agreement between methods doesn't show that they're right.", "quantities": [{"quantity": "the shallow state's energy over that on the face, in eV", "methods_and_checks": ["Plane-wave PAW DFT in VASP 6.6.1, with its usual datasets at 450 eV. rev-vdW-DF2 made the structures, from the proposals of the learned potential PET-MAD. RPBE, BEEF-vdW and r²SCAN+rVV10 are single points on those, with all lengths scaled to each one's own lattice. The face is an ideal one, in a small cell with no other defect, and energies are electronic unless they say otherwise. The shallow zone is the first 2 to 3 Å under the face, and the deep one the next as many. The values are for one atom going under, while any others stay on the face. Our check against measurements, mostly quoted ones, had only lone atoms in pure metals, with no halogen and only two on a lattice site. It added the interstitials' zero-point energies. For the deepest H's energy against the enthalpy of solution in the bulk, in 14 cases (H), rev-vdW-DF2 was off by a mean 0.11 eV (24% of their mean size), and by 21% in the changes between them, which met our mark. The first figure is 42% in RPBE, 52% in BEEF-vdW and 23% in r²SCAN+rVV10. For the face's state against the deepest, beside the enthalpy of segregation, in 15 cases (C, S, Si and H), rev-vdW-DF2 was off by a mean 0.29 eV (23% of their mean size), and by 56% in the changes between them, which missed our mark. The first figure is 25% in RPBE, 25% in BEEF-vdW and 30% in r²SCAN+rVV10. Those on a lattice site were off by 0.70 eV (50%) and 0.75 eV (79%), against measurements that we had marked beforehand as weak. For the barriers against measured ones, most of which are of diffusion in the bulk and were set beside the inner hop's, in 15 cases (C, H, N and O), rev-vdW-DF2 was off by a mean 0.24 eV (18% of their mean size), and by 34% in the changes between them, which missed our mark. The first figure is 17% in RPBE, 19% in BEEF-vdW and 19% in r²SCAN+rVV10."], "members": [{"member": "Al(111)", "rev-vdW-DF2": 0.63, "RPBE": 0.86, "BEEF-vdW": 0.84, "r²SCAN+rVV10": 0.87}, {"member": "Al₃Sc(111)", "rev-vdW-DF2": 1.1, "RPBE": 1.29, "BEEF-vdW": 1.29, "r²SCAN+rVV10": 1.26}, {"member": "Al₃Ta(110)", "rev-vdW-DF2": 1.91, "RPBE": 2.14, "BEEF-vdW": 2.15, "r²SCAN+rVV10": 2.19}, {"member": "Al₃Ti(110)", "rev-vdW-DF2": 1.33, "RPBE": 1.55, "BEEF-vdW": 1.58, "r²SCAN+rVV10": 1.56}, {"member": "C49-TiSi₂(021)", "note": "The shallow state isn't the lowest that was found. A structure with one of the film's atoms moved by over 1.5 Å lies 0.15 eV lower, in rev-vdW-DF2 on the structures' mesh, and such structures weren't sought for themselves.", "rev-vdW-DF2": 2.22, "RPBE": 2.38, "BEEF-vdW": 2.41, "r²SCAN+rVV10": 2.28}, {"member": "C54-TiSi₂(111)", "rev-vdW-DF2": 1.66, "RPBE": 1.98, "BEEF-vdW": 1.97, "r²SCAN+rVV10": 1.82}, {"member": "C54-TiSi₂(131)", "note": "The top before the deep state may be too high, as another route couldn't be settled in DFT. Its proposed saddle didn't converge.", "rev-vdW-DF2": 1.99, "RPBE": 2.22, "BEEF-vdW": 2.25, "r²SCAN+rVV10": 2.21}, {"member": "Co(0001)", "rev-vdW-DF2": 2.54, "RPBE": 2.62, "BEEF-vdW": 2.56, "r²SCAN+rVV10": 2.58}, {"member": "CoAl(110)", "rev-vdW-DF2": 2.01, "RPBE": 2.3, "BEEF-vdW": 2.27, "r²SCAN+rVV10": 2.3}, {"member": "CoSi(100)", "note": "The clean slab may be a magnet, as its test with spin gave no usable energy. The top before the deep state may be too high, as another route couldn't be settled in DFT. Its proposed saddle didn't converge.", "rev-vdW-DF2": 2.68, "RPBE": 2.93, "BEEF-vdW": 2.9, "r²SCAN+rVV10": 2.94}, {"member": "CoSi₂(110)", "note": "The top before the shallow state may be too high, as another route couldn't be settled in DFT. Its proposed saddle didn't converge.", "rev-vdW-DF2": 2.54, "RPBE": 2.79, "BEEF-vdW": 2.73, "r²SCAN+rVV10": 2.72}, {"member": "CoSi₂(111)", "rev-vdW-DF2": 1.34, "RPBE": 1.56, "BEEF-vdW": 1.52, "r²SCAN+rVV10": 1.54}, {"member": "CsCl-type RuSi(110)", "rev-vdW-DF2": 3.18, "RPBE": 3.33, "BEEF-vdW": 3.32, "r²SCAN+rVV10": 3.55}, {"member": "Cu(100)", "rev-vdW-DF2": 2.33, "RPBE": 2.33, "BEEF-vdW": 2.15, "r²SCAN+rVV10": 2.61}, {"member": "Cu(110)", "rev-vdW-DF2": 1.48, "RPBE": 1.53, "BEEF-vdW": 1.41, "r²SCAN+rVV10": 1.6}, {"member": "Cu(111)", "rev-vdW-DF2": 1.39, "RPBE": 1.45, "BEEF-vdW": 1.31, "r²SCAN+rVV10": 1.51}, {"member": "Ir(100)", "rev-vdW-DF2": 3.25, "RPBE": 3.36, "BEEF-vdW": 3.2, "r²SCAN+rVV10": 3.27}, {"member": "Ir(111)", "note": "The top before the deep state is 0.03 eV lower with spin in rev-vdW-DF2, with a moment of 0.9 μB. Every method's energy includes that gain, and the structure wasn't relaxed with it.", "rev-vdW-DF2": 2.96, "RPBE": 2.99, "BEEF-vdW": 2.89, "r²SCAN+rVV10": 2.96}, {"member": "Ir(211)", "note": "The top before the shallow state may be too high, as another route couldn't be settled in DFT. The search hadn't ended after 130 DFT calculations.", "rev-vdW-DF2": 3.88, "RPBE": 4.05, "BEEF-vdW": 3.91, "r²SCAN+rVV10": 3.89}, {"member": "IrAl(110)", "note": "The deep state has a whole plane of the film shifted sideways by 0.3 Å, so its energy may depend on the slab's size. The top before the deep state has a whole plane of the film shifted sideways by 0.3 Å, so its energy may depend on the slab's size.", "rev-vdW-DF2": 3.39, "RPBE": 3.56, "r²SCAN+rVV10": 3.78}, {"member": "IrSi(011)", "note": "The deep state has a whole plane of the film shifted sideways by 0.3 Å, so its energy may depend on the slab's size.", "rev-vdW-DF2": 1.83, "RPBE": 1.99, "BEEF-vdW": 1.97, "r²SCAN+rVV10": 1.92}, {"member": "MnP-type RhSi(011)", "note": "The deep state has a whole plane of the film shifted sideways by 0.3 Å, so its energy may depend on the slab's size.", "rev-vdW-DF2": 1.81, "RPBE": 1.99, "BEEF-vdW": 1.92, "r²SCAN+rVV10": 1.89}, {"member": "Mo₃Si(110)", "rev-vdW-DF2": 2.79, "RPBE": 3.05, "BEEF-vdW": 3.0, "r²SCAN+rVV10": 3.12}, {"member": "Nb(110)", "rev-vdW-DF2": 1.39, "RPBE": 1.67, "BEEF-vdW": 1.61, "r²SCAN+rVV10": 1.34}, {"member": "NbSi₂(10-12)", "note": "The top before the deep state may be too high, as another route couldn't be settled in DFT. Its proposed saddle didn't converge.", "rev-vdW-DF2": 2.06, "RPBE": 2.17, "BEEF-vdW": 2.11, "r²SCAN+rVV10": 2.21}, {"member": "Ni(111)", "rev-vdW-DF2": 2.35, "RPBE": 2.46, "BEEF-vdW": 2.34, "r²SCAN+rVV10": 2.55}, {"member": "NiAl(100)", "note": "The clean slab may be a magnet, as its test with spin gave no usable energy. The top before the shallow state may be a magnet, as its test with spin gave no usable energy.", "rev-vdW-DF2": 2.54, "RPBE": 2.83, "BEEF-vdW": 2.85, "r²SCAN+rVV10": 2.98}, {"member": "NiSi(010)", "note": "The deep state isn't the lowest that was found. A structure with one of the film's atoms moved by over 1.5 Å lies 0.13 eV lower, in rev-vdW-DF2 on the structures' mesh, and such structures weren't sought for themselves. The top before the shallow state has a whole plane of the film shifted sideways by 0.3 Å, so its energy may depend on the slab's size. The top before the shallow state isn't on PET-MAD's lowest route, which gave none in DFT, so it may be too high. The search hadn't ended after 170 DFT calculations. The top before the shallow state is mainly a motion of other atoms than the one that goes in, so its prefactors are rough. The top before the deep state is mainly a motion of other atoms than the one that goes in, so its prefactors are rough.", "rev-vdW-DF2": 2.85, "RPBE": 2.97, "BEEF-vdW": 2.88, "r²SCAN+rVV10": 3.11}, {"member": "NiSi(111)", "note": "The shallow state has one of the film's atoms 1.2 Å off its site, so its energy includes that rearrangement. The shallow state isn't the lowest that was found. A structure with one of the film's atoms moved by over 1.5 Å lies 1.08 eV lower, in rev-vdW-DF2 on the structures' mesh, and such structures weren't sought for themselves. The top before the shallow state is mainly a motion of other atoms than the one that goes in, so its prefactors are rough. The top before the deep state has a minimum on its inner side that lies 0.17 eV under that side's state, so the barrier from there is that much higher. The top before the deep state is mainly a motion of other atoms than the one that goes in, so its prefactors are rough.", "rev-vdW-DF2": 3.33, "BEEF-vdW": 3.58, "r²SCAN+rVV10": 3.52}, {"member": "NiSi₂(111)", "note": "The deep state has a whole plane of the film shifted sideways by 0.3 Å, so its energy may depend on the slab's size.", "rev-vdW-DF2": 0.76, "RPBE": 0.95, "BEEF-vdW": 0.9, "r²SCAN+rVV10": 0.91}, {"member": "Pd(100)", "rev-vdW-DF2": 1.29, "RPBE": 1.16, "BEEF-vdW": 1.03, "r²SCAN+rVV10": 1.27}, {"member": "Pd(111)", "rev-vdW-DF2": 2.0, "RPBE": 1.93, "BEEF-vdW": 1.72, "r²SCAN+rVV10": 2.0}, {"member": "Pt(111)", "rev-vdW-DF2": 2.64, "RPBE": 2.64, "BEEF-vdW": 2.47, "r²SCAN+rVV10": 2.7}, {"member": "PtSi(011)", "note": "The state on the face isn't the lowest that was found. A structure with one of the film's atoms moved by over 1.5 Å lies 0.20 eV lower, in rev-vdW-DF2 on the structures' mesh, and such structures weren't sought for themselves. The shallow state isn't the lowest that was found. A structure with one of the film's atoms moved by over 1.5 Å lies 0.16 eV lower, in rev-vdW-DF2 on the structures' mesh, and such structures weren't sought for themselves.", "rev-vdW-DF2": 1.47, "RPBE": 1.78, "BEEF-vdW": 1.62, "r²SCAN+rVV10": 1.55}, {"member": "Rh(100)", "rev-vdW-DF2": 2.39, "RPBE": 2.34, "BEEF-vdW": 2.2, "r²SCAN+rVV10": 2.44}, {"member": "Rh(110)", "rev-vdW-DF2": 3.09, "RPBE": 3.18, "BEEF-vdW": 3.0, "r²SCAN+rVV10": 3.08}, {"member": "Rh(111)", "rev-vdW-DF2": 2.91, "RPBE": 2.92, "BEEF-vdW": 2.73, "r²SCAN+rVV10": 2.85}, {"member": "Rh(211)", "rev-vdW-DF2": 2.43, "RPBE": 2.48, "BEEF-vdW": 2.25, "r²SCAN+rVV10": 2.37}, {"member": "RhAl(110)", "rev-vdW-DF2": 3.26, "RPBE": 3.33, "BEEF-vdW": 3.28, "r²SCAN+rVV10": 3.55}, {"member": "Ru(0001)", "rev-vdW-DF2": 3.6, "RPBE": 3.69, "BEEF-vdW": 3.53, "r²SCAN+rVV10": 3.62}, {"member": "Ru(10-10)", "RPBE": 3.75, "BEEF-vdW": 3.65, "r²SCAN+rVV10": 3.71}, {"member": "Ru(10-11)", "rev-vdW-DF2": 3.13, "RPBE": 3.22, "BEEF-vdW": 3.09, "r²SCAN+rVV10": 3.16}, {"member": "Ru(10-15)", "rev-vdW-DF2": 2.88, "RPBE": 3.04, "BEEF-vdW": 2.88, "r²SCAN+rVV10": 2.92}, {"member": "RuAl(100)", "rev-vdW-DF2": 3.62, "RPBE": 3.91, "BEEF-vdW": 3.92, "r²SCAN+rVV10": 3.78}, {"member": "RuAl(110)", "rev-vdW-DF2": 2.05, "RPBE": 2.33, "BEEF-vdW": 2.2, "r²SCAN+rVV10": 2.19}, {"member": "ScSi(010)", "note": "The shallow state may be a magnet, as its test with spin gave no usable energy. The deep state may be a magnet, as its test with spin gave no usable energy. The top before the shallow state may be a magnet, as its test with spin gave no usable energy. The top before the deep state may be a magnet, as its test with spin gave no usable energy.", "rev-vdW-DF2": 0.88, "RPBE": 1.2, "BEEF-vdW": 1.08, "r²SCAN+rVV10": 0.88}, {"member": "Ta(110)", "rev-vdW-DF2": 1.81, "RPBE": 2.07, "BEEF-vdW": 2.04, "r²SCAN+rVV10": 1.8}, {"member": "TaSi₂(10-12)", "note": "The top before the shallow state may be too high, as another route couldn't be settled in DFT. Its proposed saddle didn't converge.", "rev-vdW-DF2": 2.34, "RPBE": 2.5, "BEEF-vdW": 2.54, "r²SCAN+rVV10": 2.57}, {"member": "Ti(0001)", "note": "The clean slab is 0.02 eV lower with spin in rev-vdW-DF2, with a moment of 5.1 μB. Every method's energy includes that gain, and the structure wasn't relaxed with it. The shallow state is 0.02 eV lower with spin in rev-vdW-DF2, with a moment of 6.9 μB. Every method's energy includes that gain, and the structure wasn't relaxed with it. The deep state is 0.02 eV lower with spin in rev-vdW-DF2, with a moment of 5.4 μB. Every method's energy includes that gain, and the structure wasn't relaxed with it. The top before the deep state may be too high, as another route couldn't be settled in DFT. The search hadn't ended after 99 DFT calculations.", "rev-vdW-DF2": 0.71, "RPBE": 1.08, "BEEF-vdW": 1.0, "r²SCAN+rVV10": 0.8}, {"member": "TiN(100)", "note": "The shallow state has one of the film's atoms 1.4 Å off its site, so its energy includes that rearrangement.", "rev-vdW-DF2": 3.21, "RPBE": 3.4, "BEEF-vdW": 3.32, "r²SCAN+rVV10": 3.52}, {"member": "TiSi(210)", "note": "The shallow state has one of the film's atoms 1.2 Å off its site, so its energy includes that rearrangement.", "rev-vdW-DF2": 1.32, "RPBE": 1.6, "BEEF-vdW": 1.56, "r²SCAN+rVV10": 1.51}, {"member": "Ti₅Si₃(0001)", "rev-vdW-DF2": -0.38, "RPBE": 0.05, "BEEF-vdW": -0.17, "r²SCAN+rVV10": -0.33}, {"member": "W(100)", "rev-vdW-DF2": 3.96, "RPBE": 4.43, "BEEF-vdW": 4.38, "r²SCAN+rVV10": 4.34}, {"member": "ZrSi₂(021)", "note": "The top before the shallow state may be too high, as another route couldn't be settled in DFT. Its proposed saddle didn't converge.", "rev-vdW-DF2": 1.84, "RPBE": 1.9, "BEEF-vdW": 1.92, "r²SCAN+rVV10": 1.78}, {"member": "hexagonal MoSi₂(10-11)", "note": "The shallow state has one of the film's atoms 1.3 Å off its site, so its energy includes that rearrangement.", "rev-vdW-DF2": 2.35, "RPBE": 2.64, "BEEF-vdW": 2.57, "r²SCAN+rVV10": 2.54}, {"member": "tetragonal MoSi₂(110)", "note": "The shallow state has one of the film's atoms 1.4 Å off its site, so its energy includes that rearrangement.", "rev-vdW-DF2": 2.15, "RPBE": 2.45, "BEEF-vdW": 2.34, "r²SCAN+rVV10": 2.46}, {"member": "tetragonal MoSi₂(112)", "rev-vdW-DF2": 2.47, "RPBE": 2.79, "BEEF-vdW": 2.67, "r²SCAN+rVV10": 2.9}, {"member": "tetragonal WSi₂(112)", "note": "The shallow state has one of the film's atoms 1.2 Å off its site, so its energy includes that rearrangement.", "rev-vdW-DF2": 2.64, "RPBE": 2.95, "BEEF-vdW": 2.86, "r²SCAN+rVV10": 3.14}, {"member": "γ-TiAl(110)", "rev-vdW-DF2": 0.58, "RPBE": 0.72, "BEEF-vdW": 0.76, "r²SCAN+rVV10": 0.65}, {"member": "δ-Ni₂Si(100)", "note": "The clean slab may be a magnet, as its test with spin gave no usable energy. The shallow state has a whole plane of the film shifted sideways by 0.3 Å, so its energy may depend on the slab's size. The top before the deep state may be too high, as another route couldn't be settled in DFT. Its proposed saddle didn't converge.", "rev-vdW-DF2": 2.24, "RPBE": 2.51, "BEEF-vdW": 2.43, "r²SCAN+rVV10": 2.47}, {"member": "ε-TaN(10-11)", "note": "The shallow state isn't the lowest that was found. A structure with one of the film's atoms moved by over 1.5 Å lies 0.85 eV lower, in rev-vdW-DF2 on the structures' mesh, and such structures weren't sought for themselves. The top before the deep state has a minimum on its outer side that lies 0.23 eV under that side's state, so the barrier from there is that much higher.", "rev-vdW-DF2": 2.46, "RPBE": 2.75, "BEEF-vdW": 2.64, "r²SCAN+rVV10": 2.53}, {"member": "θ-CuAl₂(001)", "rev-vdW-DF2": 0.71, "RPBE": 0.94, "BEEF-vdW": 0.88, "r²SCAN+rVV10": 0.91}]}, {"quantity": "the deep state's energy over that on the face, in eV", "methods_and_checks": ["Plane-wave PAW DFT in VASP 6.6.1, with its usual datasets at 450 eV. rev-vdW-DF2 made the structures, from the proposals of the learned potential PET-MAD. RPBE, BEEF-vdW and r²SCAN+rVV10 are single points on those, with all lengths scaled to each one's own lattice. The face is an ideal one, in a small cell with no other defect, and energies are electronic unless they say otherwise. The shallow zone is the first 2 to 3 Å under the face, and the deep one the next as many. The values are for one atom going under, while any others stay on the face. Our check against measurements, mostly quoted ones, had only lone atoms in pure metals, with no halogen and only two on a lattice site. It added the interstitials' zero-point energies. For the deepest H's energy against the enthalpy of solution in the bulk, in 14 cases (H), rev-vdW-DF2 was off by a mean 0.11 eV (24% of their mean size), and by 21% in the changes between them, which met our mark. The first figure is 42% in RPBE, 52% in BEEF-vdW and 23% in r²SCAN+rVV10. For the face's state against the deepest, beside the enthalpy of segregation, in 15 cases (C, S, Si and H), rev-vdW-DF2 was off by a mean 0.29 eV (23% of their mean size), and by 56% in the changes between them, which missed our mark. The first figure is 25% in RPBE, 25% in BEEF-vdW and 30% in r²SCAN+rVV10. Those on a lattice site were off by 0.70 eV (50%) and 0.75 eV (79%), against measurements that we had marked beforehand as weak. For the barriers against measured ones, most of which are of diffusion in the bulk and were set beside the inner hop's, in 15 cases (C, H, N and O), rev-vdW-DF2 was off by a mean 0.24 eV (18% of their mean size), and by 34% in the changes between them, which missed our mark. The first figure is 17% in RPBE, 19% in BEEF-vdW and 19% in r²SCAN+rVV10."], "members": [{"member": "Al(111)", "rev-vdW-DF2": 0.67, "RPBE": 0.9, "BEEF-vdW": 0.9, "r²SCAN+rVV10": 0.9}, {"member": "Al₃Sc(111)", "rev-vdW-DF2": 1.41, "RPBE": 1.53, "BEEF-vdW": 1.57, "r²SCAN+rVV10": 1.53}, {"member": "Al₃Ta(110)", "rev-vdW-DF2": 2.11, "RPBE": 2.33, "BEEF-vdW": 2.34, "r²SCAN+rVV10": 2.33}, {"member": "Al₃Ti(110)", "rev-vdW-DF2": 1.58, "RPBE": 1.78, "BEEF-vdW": 1.8, "r²SCAN+rVV10": 1.78}, {"member": "C49-TiSi₂(021)", "note": "The shallow state isn't the lowest that was found. A structure with one of the film's atoms moved by over 1.5 Å lies 0.15 eV lower, in rev-vdW-DF2 on the structures' mesh, and such structures weren't sought for themselves.", "rev-vdW-DF2": 2.85, "RPBE": 3.0, "BEEF-vdW": 3.07, "r²SCAN+rVV10": 3.0}, {"member": "C54-TiSi₂(111)", "rev-vdW-DF2": 1.81, "RPBE": 2.09, "BEEF-vdW": 2.08, "r²SCAN+rVV10": 1.93}, {"member": "C54-TiSi₂(131)", "note": "The top before the deep state may be too high, as another route couldn't be settled in DFT. Its proposed saddle didn't converge.", "rev-vdW-DF2": 2.69, "RPBE": 2.9, "BEEF-vdW": 2.99, "r²SCAN+rVV10": 2.93}, {"member": "Co(0001)", "rev-vdW-DF2": 2.59, "RPBE": 2.65, "BEEF-vdW": 2.61, "r²SCAN+rVV10": 2.46}, {"member": "CoAl(110)", "rev-vdW-DF2": 2.74, "RPBE": 2.96, "BEEF-vdW": 3.01, "r²SCAN+rVV10": 3.12}, {"member": "CoSi(100)", "note": "The clean slab may be a magnet, as its test with spin gave no usable energy. The top before the deep state may be too high, as another route couldn't be settled in DFT. Its proposed saddle didn't converge.", "rev-vdW-DF2": 3.32, "RPBE": 3.55, "BEEF-vdW": 3.56, "r²SCAN+rVV10": 3.62}, {"member": "CoSi₂(110)", "note": "The top before the shallow state may be too high, as another route couldn't be settled in DFT. Its proposed saddle didn't converge.", "rev-vdW-DF2": 2.41, "RPBE": 2.6, "BEEF-vdW": 2.54, "r²SCAN+rVV10": 2.66}, {"member": "CoSi₂(111)", "rev-vdW-DF2": 1.2, "RPBE": 1.41, "BEEF-vdW": 1.36, "r²SCAN+rVV10": 1.36}, {"member": "CsCl-type RuSi(110)", "rev-vdW-DF2": 3.53, "RPBE": 3.69, "BEEF-vdW": 3.71, "r²SCAN+rVV10": 3.99}, {"member": "Cu(100)", "rev-vdW-DF2": 2.04, "RPBE": 2.02, "BEEF-vdW": 1.87, "r²SCAN+rVV10": 2.29}, {"member": "Cu(110)", "rev-vdW-DF2": 1.76, "RPBE": 1.78, "BEEF-vdW": 1.67, "r²SCAN+rVV10": 1.91}, {"member": "Cu(111)", "rev-vdW-DF2": 1.68, "RPBE": 1.75, "BEEF-vdW": 1.59, "r²SCAN+rVV10": 1.82}, {"member": "Ir(100)", "rev-vdW-DF2": 4.11, "RPBE": 4.21, "BEEF-vdW": 4.08, "r²SCAN+rVV10": 4.1}, {"member": "Ir(111)", "note": "The top before the deep state is 0.03 eV lower with spin in rev-vdW-DF2, with a moment of 0.9 μB. Every method's energy includes that gain, and the structure wasn't relaxed with it.", "rev-vdW-DF2": 4.05, "RPBE": 4.1, "BEEF-vdW": 4.0, "r²SCAN+rVV10": 4.09}, {"member": "Ir(211)", "note": "The top before the shallow state may be too high, as another route couldn't be settled in DFT. The search hadn't ended after 130 DFT calculations.", "rev-vdW-DF2": 4.65, "RPBE": 4.77, "BEEF-vdW": 4.59, "r²SCAN+rVV10": 4.66}, {"member": "IrAl(110)", "note": "The deep state has a whole plane of the film shifted sideways by 0.3 Å, so its energy may depend on the slab's size. The top before the deep state has a whole plane of the film shifted sideways by 0.3 Å, so its energy may depend on the slab's size.", "rev-vdW-DF2": 3.59, "RPBE": 3.74, "BEEF-vdW": 3.75, "r²SCAN+rVV10": 3.96}, {"member": "IrSi(011)", "note": "The deep state has a whole plane of the film shifted sideways by 0.3 Å, so its energy may depend on the slab's size.", "rev-vdW-DF2": 2.09, "RPBE": 2.34, "BEEF-vdW": 2.35, "r²SCAN+rVV10": 2.29}, {"member": "MnP-type RhSi(011)", "note": "The deep state has a whole plane of the film shifted sideways by 0.3 Å, so its energy may depend on the slab's size.", "rev-vdW-DF2": 1.95, "RPBE": 2.19, "BEEF-vdW": 2.15, "r²SCAN+rVV10": 2.1}, {"member": "Mo₃Si(110)", "rev-vdW-DF2": 3.0, "RPBE": 3.19, "BEEF-vdW": 3.15, "r²SCAN+rVV10": 3.14}, {"member": "Nb(110)", "rev-vdW-DF2": 0.79, "RPBE": 1.08, "BEEF-vdW": 1.01, "r²SCAN+rVV10": 0.7}, {"member": "NbSi₂(10-12)", "note": "The top before the deep state may be too high, as another route couldn't be settled in DFT. Its proposed saddle didn't converge.", "rev-vdW-DF2": 2.78, "RPBE": 2.93, "BEEF-vdW": 2.93, "r²SCAN+rVV10": 2.86}, {"member": "Ni(100)", "rev-vdW-DF2": 3.01, "RPBE": 2.99, "BEEF-vdW": 2.94, "r²SCAN+rVV10": 3.3}, {"member": "Ni(111)", "rev-vdW-DF2": 2.84, "RPBE": 2.91, "BEEF-vdW": 2.81, "r²SCAN+rVV10": 3.01}, {"member": "NiAl(100)", "note": "The clean slab may be a magnet, as its test with spin gave no usable energy. The top before the shallow state may be a magnet, as its test with spin gave no usable energy.", "rev-vdW-DF2": 3.04, "RPBE": 3.25, "BEEF-vdW": 3.31, "r²SCAN+rVV10": 3.43}, {"member": "NiSi(010)", "note": "The deep state isn't the lowest that was found. A structure with one of the film's atoms moved by over 1.5 Å lies 0.13 eV lower, in rev-vdW-DF2 on the structures' mesh, and such structures weren't sought for themselves. The top before the shallow state has a whole plane of the film shifted sideways by 0.3 Å, so its energy may depend on the slab's size. The top before the shallow state isn't on PET-MAD's lowest route, which gave none in DFT, so it may be too high. The search hadn't ended after 170 DFT calculations. The top before the shallow state is mainly a motion of other atoms than the one that goes in, so its prefactors are rough. The top before the deep state is mainly a motion of other atoms than the one that goes in, so its prefactors are rough.", "rev-vdW-DF2": 3.3, "RPBE": 3.47, "BEEF-vdW": 3.44}, {"member": "NiSi(111)", "note": "The shallow state has one of the film's atoms 1.2 Å off its site, so its energy includes that rearrangement. The shallow state isn't the lowest that was found. A structure with one of the film's atoms moved by over 1.5 Å lies 1.08 eV lower, in rev-vdW-DF2 on the structures' mesh, and such structures weren't sought for themselves. The top before the shallow state is mainly a motion of other atoms than the one that goes in, so its prefactors are rough. The top before the deep state has a minimum on its inner side that lies 0.17 eV under that side's state, so the barrier from there is that much higher. The top before the deep state is mainly a motion of other atoms than the one that goes in, so its prefactors are rough.", "rev-vdW-DF2": 3.11, "RPBE": 3.29, "BEEF-vdW": 3.27, "r²SCAN+rVV10": 3.29}, {"member": "NiSi₂(111)", "note": "The deep state has a whole plane of the film shifted sideways by 0.3 Å, so its energy may depend on the slab's size.", "rev-vdW-DF2": 1.11, "RPBE": 1.31, "BEEF-vdW": 1.27, "r²SCAN+rVV10": 1.34}, {"member": "Pd(100)", "rev-vdW-DF2": 1.88, "RPBE": 1.68, "BEEF-vdW": 1.53, "r²SCAN+rVV10": 1.83}, {"member": "Pd(111)", "rev-vdW-DF2": 2.08, "RPBE": 1.98, "BEEF-vdW": 1.81, "r²SCAN+rVV10": 2.06}, {"member": "Pt(111)", "rev-vdW-DF2": 2.67, "RPBE": 2.63, "BEEF-vdW": 2.49, "r²SCAN+rVV10": 2.66}, {"member": "PtSi(011)", "note": "The state on the face isn't the lowest that was found. A structure with one of the film's atoms moved by over 1.5 Å lies 0.20 eV lower, in rev-vdW-DF2 on the structures' mesh, and such structures weren't sought for themselves. The shallow state isn't the lowest that was found. A structure with one of the film's atoms moved by over 1.5 Å lies 0.16 eV lower, in rev-vdW-DF2 on the structures' mesh, and such structures weren't sought for themselves.", "rev-vdW-DF2": 2.01, "RPBE": 2.34, "BEEF-vdW": 2.18, "r²SCAN+rVV10": 2.15}, {"member": "Rh(100)", "rev-vdW-DF2": 3.28, "RPBE": 3.17, "BEEF-vdW": 3.07, "r²SCAN+rVV10": 3.32}, {"member": "Rh(110)", "rev-vdW-DF2": 3.38, "RPBE": 3.41, "BEEF-vdW": 3.21, "r²SCAN+rVV10": 3.32}, {"member": "Rh(111)", "rev-vdW-DF2": 3.35, "RPBE": 3.31, "BEEF-vdW": 3.17, "r²SCAN+rVV10": 3.33}, {"member": "Rh(211)", "rev-vdW-DF2": 3.35, "RPBE": 3.4, "BEEF-vdW": 3.18, "r²SCAN+rVV10": 3.3}, {"member": "RhAl(110)", "rev-vdW-DF2": 3.37, "RPBE": 3.52, "BEEF-vdW": 3.52, "r²SCAN+rVV10": 3.73}, {"member": "Ru(0001)", "rev-vdW-DF2": 4.23, "RPBE": 4.28, "BEEF-vdW": 4.18, "r²SCAN+rVV10": 4.33}, {"member": "Ru(10-10)", "rev-vdW-DF2": 4.04, "RPBE": 4.07, "BEEF-vdW": 3.99, "r²SCAN+rVV10": 4.07}, {"member": "Ru(10-11)", "rev-vdW-DF2": 4.05, "RPBE": 4.1, "BEEF-vdW": 4.02, "r²SCAN+rVV10": 4.1}, {"member": "Ru(10-15)", "rev-vdW-DF2": 4.03, "RPBE": 4.19, "BEEF-vdW": 4.06, "r²SCAN+rVV10": 4.12}, {"member": "RuAl(100)", "rev-vdW-DF2": 2.73, "RPBE": 2.98, "BEEF-vdW": 2.98, "r²SCAN+rVV10": 2.61}, {"member": "RuAl(110)", "rev-vdW-DF2": 2.15, "RPBE": 2.37, "BEEF-vdW": 2.24, "r²SCAN+rVV10": 2.15}, {"member": "ScSi(010)", "note": "The shallow state may be a magnet, as its test with spin gave no usable energy. The deep state may be a magnet, as its test with spin gave no usable energy. The top before the shallow state may be a magnet, as its test with spin gave no usable energy. The top before the deep state may be a magnet, as its test with spin gave no usable energy.", "rev-vdW-DF2": 0.1, "RPBE": 0.48, "BEEF-vdW": 0.32, "r²SCAN+rVV10": 0.08}, {"member": "Ta(110)", "rev-vdW-DF2": 1.2, "RPBE": 1.5, "BEEF-vdW": 1.45, "r²SCAN+rVV10": 1.2}, {"member": "TaSi₂(10-12)", "note": "The top before the shallow state may be too high, as another route couldn't be settled in DFT. Its proposed saddle didn't converge.", "rev-vdW-DF2": 3.06, "RPBE": 3.2, "BEEF-vdW": 3.25, "r²SCAN+rVV10": 3.3}, {"member": "Ti(0001)", "note": "The clean slab is 0.02 eV lower with spin in rev-vdW-DF2, with a moment of 5.1 μB. Every method's energy includes that gain, and the structure wasn't relaxed with it. The shallow state is 0.02 eV lower with spin in rev-vdW-DF2, with a moment of 6.9 μB. Every method's energy includes that gain, and the structure wasn't relaxed with it. The deep state is 0.02 eV lower with spin in rev-vdW-DF2, with a moment of 5.4 μB. Every method's energy includes that gain, and the structure wasn't relaxed with it. The top before the deep state may be too high, as another route couldn't be settled in DFT. The search hadn't ended after 99 DFT calculations.", "rev-vdW-DF2": 0.04, "RPBE": 0.41, "BEEF-vdW": 0.32, "r²SCAN+rVV10": 0.09}, {"member": "TiN(100)", "note": "The shallow state has one of the film's atoms 1.4 Å off its site, so its energy includes that rearrangement.", "rev-vdW-DF2": 4.6, "RPBE": 4.81, "BEEF-vdW": 4.78, "r²SCAN+rVV10": 4.74}, {"member": "TiSi(210)", "note": "The shallow state has one of the film's atoms 1.2 Å off its site, so its energy includes that rearrangement.", "rev-vdW-DF2": 2.16, "RPBE": 2.39, "BEEF-vdW": 2.4, "r²SCAN+rVV10": 2.39}, {"member": "Ti₅Si₃(0001)", "rev-vdW-DF2": -0.42, "RPBE": 0.0, "BEEF-vdW": -0.23, "r²SCAN+rVV10": -0.38}, {"member": "W(100)", "rev-vdW-DF2": 4.47, "RPBE": 4.82, "BEEF-vdW": 4.79, "r²SCAN+rVV10": 4.73}, {"member": "W(110)", "rev-vdW-DF2": 4.78, "RPBE": 4.96, "BEEF-vdW": 4.98, "r²SCAN+rVV10": 5.08}, {"member": "ZrSi₂(021)", "note": "The top before the shallow state may be too high, as another route couldn't be settled in DFT. Its proposed saddle didn't converge.", "rev-vdW-DF2": 2.25, "RPBE": 2.33, "BEEF-vdW": 2.35, "r²SCAN+rVV10": 2.24}, {"member": "hexagonal MoSi₂(10-11)", "note": "The shallow state has one of the film's atoms 1.3 Å off its site, so its energy includes that rearrangement.", "rev-vdW-DF2": 3.22, "r²SCAN+rVV10": 3.52}, {"member": "tetragonal MoSi₂(110)", "note": "The shallow state has one of the film's atoms 1.4 Å off its site, so its energy includes that rearrangement.", "rev-vdW-DF2": 3.78, "RPBE": 4.08, "BEEF-vdW": 4.12, "r²SCAN+rVV10": 4.17}, {"member": "tetragonal MoSi₂(112)", "rev-vdW-DF2": 3.39, "BEEF-vdW": 3.71, "r²SCAN+rVV10": 3.79}, {"member": "tetragonal WSi₂(112)", "note": "The shallow state has one of the film's atoms 1.2 Å off its site, so its energy includes that rearrangement.", "rev-vdW-DF2": 3.53, "RPBE": 3.84, "BEEF-vdW": 3.87, "r²SCAN+rVV10": 4.02}, {"member": "γ-TiAl(110)", "rev-vdW-DF2": 0.78, "RPBE": 0.92, "BEEF-vdW": 0.97, "r²SCAN+rVV10": 0.87}, {"member": "δ-Ni₂Si(100)", "note": "The clean slab may be a magnet, as its test with spin gave no usable energy. The shallow state has a whole plane of the film shifted sideways by 0.3 Å, so its energy may depend on the slab's size. The top before the deep state may be too high, as another route couldn't be settled in DFT. Its proposed saddle didn't converge.", "rev-vdW-DF2": 2.58, "RPBE": 2.88, "BEEF-vdW": 2.83, "r²SCAN+rVV10": 2.82}, {"member": "ε-TaN(10-11)", "note": "The shallow state isn't the lowest that was found. A structure with one of the film's atoms moved by over 1.5 Å lies 0.85 eV lower, in rev-vdW-DF2 on the structures' mesh, and such structures weren't sought for themselves. The top before the deep state has a minimum on its outer side that lies 0.23 eV under that side's state, so the barrier from there is that much higher.", "rev-vdW-DF2": 2.35, "RPBE": 2.66, "BEEF-vdW": 2.53, "r²SCAN+rVV10": 2.37}, {"member": "θ-CuAl₂(001)", "rev-vdW-DF2": 0.69, "RPBE": 0.9, "BEEF-vdW": 0.83, "r²SCAN+rVV10": 0.83}]}, {"quantity": "the barrier from the face to the shallow state, in eV", "methods_and_checks": ["Plane-wave PAW DFT in VASP 6.6.1, with its usual datasets at 450 eV. rev-vdW-DF2 made the structures, from the proposals of the learned potential PET-MAD. RPBE, BEEF-vdW and r²SCAN+rVV10 are single points on those, with all lengths scaled to each one's own lattice. The face is an ideal one, in a small cell with no other defect, and energies are electronic unless they say otherwise. The shallow zone is the first 2 to 3 Å under the face, and the deep one the next as many. The values are for one atom going under, while any others stay on the face. Our check against measurements, mostly quoted ones, had only lone atoms in pure metals, with no halogen and only two on a lattice site. It added the interstitials' zero-point energies. For the deepest H's energy against the enthalpy of solution in the bulk, in 14 cases (H), rev-vdW-DF2 was off by a mean 0.11 eV (24% of their mean size), and by 21% in the changes between them, which met our mark. The first figure is 42% in RPBE, 52% in BEEF-vdW and 23% in r²SCAN+rVV10. For the face's state against the deepest, beside the enthalpy of segregation, in 15 cases (C, S, Si and H), rev-vdW-DF2 was off by a mean 0.29 eV (23% of their mean size), and by 56% in the changes between them, which missed our mark. The first figure is 25% in RPBE, 25% in BEEF-vdW and 30% in r²SCAN+rVV10. Those on a lattice site were off by 0.70 eV (50%) and 0.75 eV (79%), against measurements that we had marked beforehand as weak. For the barriers against measured ones, most of which are of diffusion in the bulk and were set beside the inner hop's, in 15 cases (C, H, N and O), rev-vdW-DF2 was off by a mean 0.24 eV (18% of their mean size), and by 34% in the changes between them, which missed our mark. The first figure is 17% in RPBE, 19% in BEEF-vdW and 19% in r²SCAN+rVV10."], "members": [{"member": "Al(111)", "rev-vdW-DF2": 1.66, "RPBE": 1.87, "BEEF-vdW": 1.89, "r²SCAN+rVV10": 2.09}, {"member": "Al₃Sc(111)", "rev-vdW-DF2": 1.47, "RPBE": 1.66, "BEEF-vdW": 1.63, "r²SCAN+rVV10": 1.68}, {"member": "Al₃Ta(110)", "rev-vdW-DF2": 2.52, "RPBE": 2.75, "BEEF-vdW": 2.75, "r²SCAN+rVV10": 2.92}, {"member": "Al₃Ti(110)", "rev-vdW-DF2": 1.66, "RPBE": 1.88, "BEEF-vdW": 1.88, "r²SCAN+rVV10": 1.9}, {"member": "C49-TiSi₂(021)", "note": "The shallow state isn't the lowest that was found. A structure with one of the film's atoms moved by over 1.5 Å lies 0.15 eV lower, in rev-vdW-DF2 on the structures' mesh, and such structures weren't sought for themselves.", "rev-vdW-DF2": 2.68, "RPBE": 2.68, "BEEF-vdW": 2.72, "r²SCAN+rVV10": 2.67}, {"member": "C54-TiSi₂(111)", "rev-vdW-DF2": 1.75, "RPBE": 2.07, "BEEF-vdW": 2.05, "r²SCAN+rVV10": 1.98}, {"member": "C54-TiSi₂(131)", "note": "The top before the deep state may be too high, as another route couldn't be settled in DFT. Its proposed saddle didn't converge.", "rev-vdW-DF2": 2.21, "RPBE": 2.45, "BEEF-vdW": 2.47, "r²SCAN+rVV10": 2.45}, {"member": "Co(0001)", "rev-vdW-DF2": 2.57, "RPBE": 2.62, "BEEF-vdW": 2.56, "r²SCAN+rVV10": 2.77}, {"member": "CoSi(100)", "note": "The clean slab may be a magnet, as its test with spin gave no usable energy. The top before the deep state may be too high, as another route couldn't be settled in DFT. Its proposed saddle didn't converge.", "rev-vdW-DF2": 3.03, "RPBE": 3.2, "BEEF-vdW": 3.21, "r²SCAN+rVV10": 3.32}, {"member": "CoSi₂(110)", "note": "The top before the shallow state may be too high, as another route couldn't be settled in DFT. Its proposed saddle didn't converge.", "rev-vdW-DF2": 3.23, "RPBE": 3.48, "BEEF-vdW": 3.42, "r²SCAN+rVV10": 3.62}, {"member": "CoSi₂(111)", "rev-vdW-DF2": 1.96, "RPBE": 2.21, "BEEF-vdW": 2.13, "r²SCAN+rVV10": 2.21}, {"member": "CsCl-type RuSi(110)", "rev-vdW-DF2": 3.28, "RPBE": 3.43, "BEEF-vdW": 3.43, "r²SCAN+rVV10": 3.7}, {"member": "Cu(100)", "rev-vdW-DF2": 2.35, "RPBE": 2.36, "BEEF-vdW": 2.18, "r²SCAN+rVV10": 2.64}, {"member": "Cu(110)", "rev-vdW-DF2": 1.87, "RPBE": 1.92, "BEEF-vdW": 1.76, "r²SCAN+rVV10": 2.07}, {"member": "Cu(111)", "rev-vdW-DF2": 1.47, "RPBE": 1.45, "BEEF-vdW": 1.32, "r²SCAN+rVV10": 1.64}, {"member": "Ir(100)", "rev-vdW-DF2": 3.41, "RPBE": 3.42, "BEEF-vdW": 3.27, "r²SCAN+rVV10": 3.41}, {"member": "Ir(111)", "note": "The top before the deep state is 0.03 eV lower with spin in rev-vdW-DF2, with a moment of 0.9 μB. Every method's energy includes that gain, and the structure wasn't relaxed with it.", "rev-vdW-DF2": 3.04, "RPBE": 3.0, "BEEF-vdW": 2.93, "r²SCAN+rVV10": 3.06}, {"member": "Ir(211)", "note": "The top before the shallow state may be too high, as another route couldn't be settled in DFT. The search hadn't ended after 130 DFT calculations.", "rev-vdW-DF2": 4.37, "RPBE": 4.5, "BEEF-vdW": 4.33, "r²SCAN+rVV10": 4.49}, {"member": "IrAl(110)", "note": "The deep state has a whole plane of the film shifted sideways by 0.3 Å, so its energy may depend on the slab's size. The top before the deep state has a whole plane of the film shifted sideways by 0.3 Å, so its energy may depend on the slab's size.", "RPBE": 3.73, "BEEF-vdW": 3.65, "r²SCAN+rVV10": 3.91}, {"member": "IrSi(011)", "note": "The deep state has a whole plane of the film shifted sideways by 0.3 Å, so its energy may depend on the slab's size.", "rev-vdW-DF2": 2.63, "RPBE": 2.81, "BEEF-vdW": 2.77, "r²SCAN+rVV10": 2.87}, {"member": "MnP-type RhSi(011)", "note": "The deep state has a whole plane of the film shifted sideways by 0.3 Å, so its energy may depend on the slab's size.", "rev-vdW-DF2": 2.52, "RPBE": 2.79, "BEEF-vdW": 2.68, "r²SCAN+rVV10": 2.81}, {"member": "Mo₃Si(110)", "rev-vdW-DF2": 2.84, "RPBE": 3.09, "BEEF-vdW": 3.03, "r²SCAN+rVV10": 3.18}, {"member": "Nb(110)", "rev-vdW-DF2": 1.69, "RPBE": 1.88, "BEEF-vdW": 1.83, "r²SCAN+rVV10": 1.69}, {"member": "NbSi₂(10-12)", "note": "The top before the deep state may be too high, as another route couldn't be settled in DFT. Its proposed saddle didn't converge.", "rev-vdW-DF2": 2.26, "RPBE": 2.22, "BEEF-vdW": 2.19, "r²SCAN+rVV10": 2.31}, {"member": "NiAl(100)", "note": "The clean slab may be a magnet, as its test with spin gave no usable energy. The top before the shallow state may be a magnet, as its test with spin gave no usable energy.", "rev-vdW-DF2": 3.14, "BEEF-vdW": 3.47, "r²SCAN+rVV10": 3.55}, {"member": "NiSi(010)", "note": "The deep state isn't the lowest that was found. A structure with one of the film's atoms moved by over 1.5 Å lies 0.13 eV lower, in rev-vdW-DF2 on the structures' mesh, and such structures weren't sought for themselves. The top before the shallow state has a whole plane of the film shifted sideways by 0.3 Å, so its energy may depend on the slab's size. The top before the shallow state isn't on PET-MAD's lowest route, which gave none in DFT, so it may be too high. The search hadn't ended after 170 DFT calculations. The top before the shallow state is mainly a motion of other atoms than the one that goes in, so its prefactors are rough. The top before the deep state is mainly a motion of other atoms than the one that goes in, so its prefactors are rough."}, {"member": "NiSi(111)", "note": "The shallow state has one of the film's atoms 1.2 Å off its site, so its energy includes that rearrangement. The shallow state isn't the lowest that was found. A structure with one of the film's atoms moved by over 1.5 Å lies 1.08 eV lower, in rev-vdW-DF2 on the structures' mesh, and such structures weren't sought for themselves. The top before the shallow state is mainly a motion of other atoms than the one that goes in, so its prefactors are rough. The top before the deep state has a minimum on its inner side that lies 0.17 eV under that side's state, so the barrier from there is that much higher. The top before the deep state is mainly a motion of other atoms than the one that goes in, so its prefactors are rough.", "rev-vdW-DF2": 3.53, "RPBE": 3.6, "BEEF-vdW": 3.66, "r²SCAN+rVV10": 3.72}, {"member": "NiSi₂(111)", "note": "The deep state has a whole plane of the film shifted sideways by 0.3 Å, so its energy may depend on the slab's size.", "rev-vdW-DF2": 1.68, "RPBE": 1.94, "BEEF-vdW": 1.87, "r²SCAN+rVV10": 2.08}, {"member": "Pd(100)", "rev-vdW-DF2": 1.35, "RPBE": 1.21, "BEEF-vdW": 1.11, "r²SCAN+rVV10": 1.34}, {"member": "Pd(111)", "rev-vdW-DF2": 2.29, "RPBE": 2.23, "BEEF-vdW": 1.98, "r²SCAN+rVV10": 2.33}, {"member": "Pt(111)", "rev-vdW-DF2": 3.39, "RPBE": 3.37, "BEEF-vdW": 3.12, "r²SCAN+rVV10": 3.55}, {"member": "PtSi(011)", "note": "The state on the face isn't the lowest that was found. A structure with one of the film's atoms moved by over 1.5 Å lies 0.20 eV lower, in rev-vdW-DF2 on the structures' mesh, and such structures weren't sought for themselves. The shallow state isn't the lowest that was found. A structure with one of the film's atoms moved by over 1.5 Å lies 0.16 eV lower, in rev-vdW-DF2 on the structures' mesh, and such structures weren't sought for themselves.", "rev-vdW-DF2": 2.61, "RPBE": 2.77, "BEEF-vdW": 2.7, "r²SCAN+rVV10": 2.75}, {"member": "Rh(110)", "rev-vdW-DF2": 3.69, "RPBE": 3.75, "BEEF-vdW": 3.51, "r²SCAN+rVV10": 3.7}, {"member": "Rh(111)", "rev-vdW-DF2": 3.38, "RPBE": 3.37, "BEEF-vdW": 3.14, "r²SCAN+rVV10": 3.4}, {"member": "RhAl(110)", "rev-vdW-DF2": 3.32, "RPBE": 3.43, "BEEF-vdW": 3.39}, {"member": "Ru(0001)", "rev-vdW-DF2": 4.06, "RPBE": 4.1, "BEEF-vdW": 3.91, "r²SCAN+rVV10": 4.14}, {"member": "Ru(10-10)", "rev-vdW-DF2": 3.79, "RPBE": 3.8, "BEEF-vdW": 3.69, "r²SCAN+rVV10": 3.83}, {"member": "Ru(10-11)", "rev-vdW-DF2": 3.21, "RPBE": 3.28, "BEEF-vdW": 3.11, "r²SCAN+rVV10": 3.23}, {"member": "RuAl(100)", "rev-vdW-DF2": 3.94, "RPBE": 4.21, "BEEF-vdW": 4.17, "r²SCAN+rVV10": 4.26}, {"member": "RuAl(110)", "rev-vdW-DF2": 2.05, "RPBE": 2.33, "BEEF-vdW": 2.2, "r²SCAN+rVV10": 2.23}, {"member": "ScSi(010)", "note": "The shallow state may be a magnet, as its test with spin gave no usable energy. The deep state may be a magnet, as its test with spin gave no usable energy. The top before the shallow state may be a magnet, as its test with spin gave no usable energy. The top before the deep state may be a magnet, as its test with spin gave no usable energy.", "rev-vdW-DF2": 2.22, "RPBE": 2.43, "BEEF-vdW": 2.43, "r²SCAN+rVV10": 2.29}, {"member": "Ta(110)", "rev-vdW-DF2": 1.99, "RPBE": 2.17, "BEEF-vdW": 2.16, "r²SCAN+rVV10": 2.03}, {"member": "TaSi₂(10-12)", "note": "The top before the shallow state may be too high, as another route couldn't be settled in DFT. Its proposed saddle didn't converge.", "rev-vdW-DF2": 3.13, "RPBE": 3.24, "BEEF-vdW": 3.31, "r²SCAN+rVV10": 3.35}, {"member": "Ti(0001)", "note": "The clean slab is 0.02 eV lower with spin in rev-vdW-DF2, with a moment of 5.1 μB. Every method's energy includes that gain, and the structure wasn't relaxed with it. The shallow state is 0.02 eV lower with spin in rev-vdW-DF2, with a moment of 6.9 μB. Every method's energy includes that gain, and the structure wasn't relaxed with it. The deep state is 0.02 eV lower with spin in rev-vdW-DF2, with a moment of 5.4 μB. Every method's energy includes that gain, and the structure wasn't relaxed with it. The top before the deep state may be too high, as another route couldn't be settled in DFT. The search hadn't ended after 99 DFT calculations.", "rev-vdW-DF2": 1.62, "RPBE": 1.85, "BEEF-vdW": 1.76, "r²SCAN+rVV10": 1.73}, {"member": "TiN(100)", "note": "The shallow state has one of the film's atoms 1.4 Å off its site, so its energy includes that rearrangement.", "rev-vdW-DF2": 3.25, "RPBE": 3.4, "BEEF-vdW": 3.34, "r²SCAN+rVV10": 3.58}, {"member": "TiSi(210)", "note": "The shallow state has one of the film's atoms 1.2 Å off its site, so its energy includes that rearrangement.", "rev-vdW-DF2": 1.98, "RPBE": 2.07, "BEEF-vdW": 2.1, "r²SCAN+rVV10": 2.13}, {"member": "Ti₅Si₃(0001)", "rev-vdW-DF2": 1.13, "RPBE": 1.26, "BEEF-vdW": 1.24, "r²SCAN+rVV10": 1.28}, {"member": "W(100)", "rev-vdW-DF2": 4.66, "RPBE": 4.99, "BEEF-vdW": 4.99, "r²SCAN+rVV10": 5.03}, {"member": "ZrSi₂(021)", "note": "The top before the shallow state may be too high, as another route couldn't be settled in DFT. Its proposed saddle didn't converge.", "rev-vdW-DF2": 2.73, "RPBE": 2.78, "BEEF-vdW": 2.81, "r²SCAN+rVV10": 2.75}, {"member": "hexagonal MoSi₂(10-11)", "note": "The shallow state has one of the film's atoms 1.3 Å off its site, so its energy includes that rearrangement.", "rev-vdW-DF2": 2.46, "RPBE": 2.71, "BEEF-vdW": 2.64, "r²SCAN+rVV10": 2.62}, {"member": "tetragonal MoSi₂(110)", "note": "The shallow state has one of the film's atoms 1.4 Å off its site, so its energy includes that rearrangement.", "rev-vdW-DF2": 2.15, "RPBE": 2.45, "BEEF-vdW": 2.34, "r²SCAN+rVV10": 2.46}, {"member": "tetragonal WSi₂(112)", "note": "The shallow state has one of the film's atoms 1.2 Å off its site, so its energy includes that rearrangement.", "rev-vdW-DF2": 2.66, "RPBE": 2.97, "BEEF-vdW": 2.87, "r²SCAN+rVV10": 3.16}, {"member": "γ-TiAl(110)", "rev-vdW-DF2": 1.66, "RPBE": 1.7, "BEEF-vdW": 1.78, "r²SCAN+rVV10": 1.81}, {"member": "δ-Ni₂Si(100)", "note": "The clean slab may be a magnet, as its test with spin gave no usable energy. The shallow state has a whole plane of the film shifted sideways by 0.3 Å, so its energy may depend on the slab's size. The top before the deep state may be too high, as another route couldn't be settled in DFT. Its proposed saddle didn't converge.", "rev-vdW-DF2": 2.47, "RPBE": 2.76, "BEEF-vdW": 2.67, "r²SCAN+rVV10": 2.73}, {"member": "ε-TaN(10-11)", "note": "The shallow state isn't the lowest that was found. A structure with one of the film's atoms moved by over 1.5 Å lies 0.85 eV lower, in rev-vdW-DF2 on the structures' mesh, and such structures weren't sought for themselves. The top before the deep state has a minimum on its outer side that lies 0.23 eV under that side's state, so the barrier from there is that much higher.", "rev-vdW-DF2": 2.63, "RPBE": 2.77, "BEEF-vdW": 2.7, "r²SCAN+rVV10": 2.67}, {"member": "θ-CuAl₂(001)", "rev-vdW-DF2": 1.72, "RPBE": 1.85, "BEEF-vdW": 1.75, "r²SCAN+rVV10": 2.02}]}, {"quantity": "the barrier from the shallow state to the deep state, in eV"}]}